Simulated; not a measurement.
{"subject": "Segregation of W in place of Co to the Σ11 (113)[1-10] symmetric tilt boundary of CoSi2 (fluorite)", "series": ["Guests in place of Co at the Σ11 (113)[1-10] symmetric tilt boundary of CoSi2 (fluorite), in which the guest changes", "W in place of Co at the grain boundaries of CoSi2 (fluorite), in which the boundary changes"], "method": "Plane-wave PAW r²SCAN, at a cutoff of 510 eV, with no spin–orbit coupling, zero-point energy or entropy. The periodic cell has 180 sites and one guest for every 0.94 nm² of the boundary, 8.4 Å from its images. Its size is fixed, and its second boundary, whose atoms are held, is 12.1 Å away. The learned potential PET-MAD proposed forms at the boundary from 65 starts. r²SCAN relaxed 11 of those forms, mostly the likeliest to be lowest. The perfect crystal, in a cell of 96 sites, was searched likewise. Throughout, the perfect crystal included, the guest replaces one Co atom. It may prefer another sort of site, which isn't compared here. A guest beside a vacancy wasn't tried, and a large one may lie lower there. Relaxations ran to 0.015 eV/Å, looser than the program's default, on 4 k-points with a Gaussian smearing of 0.25 eV. Each energy is a single point on 25 k-points, at a smearing of 0.15 eV, with a search for lower electronic states, extrapolated to no smearing. In those the program solves a few k-points and interpolates to the rest, which isn't its default, and the search's trials take a coarser mesh. The other cells' meshes are about as dense. The other methods are such single points on r²SCAN's lowest structures, scaled to their own volume of CoSi2: PBEsol (390 eV, lengths × 0.9993) and RPBE (390 eV, lengths × 1.0144). Neighbours are an element's atoms up to 1.25 times as far as its nearest. A segregation energy is a form's energy less that of the guest's lowest form in the perfect crystal, so a negative one means that the boundary binds it. Whether the guest would dissolve or precipitate isn't tested.", "known_errors": "In our tests on 6 cases in conducting compounds, twice the area moved the lowest segregation energy by 0.03 eV on average (3% of the mean size, and at most 0.05 eV), and the change in the work of separation by 0.02 eV on average (2% of the mean size, and at most 0.03 eV). Harder searches on other potentials found a form over 0.05 eV lower, in the bulk or at the boundary, in 1 of 20 random cases, and on the faces in 1 of 20. The wider cells were of NiAl, RuAl and TiN, the searches were in those, ZrN and TaN, and neither had a silicide or an antisite. ", "lab_check": "Too few measurements could be compared to pass or fail our segregation energies in conducting compounds. Against the only one, a loosely measured free energy in NiAl, r²SCAN bound the guest too strongly, by 438% of the measured size.", "clean_boundary": {"method": "r²SCAN", "crystal": "fluorite", "sigma": 11, "disorientation_deg": 50.48, "energy_J_m2": 1.024, "excess_volume_A": 0.06, "work_of_separation_J_m2": 3.26, "roomiest_hole_radius_A": 2.29, "roomiest_hole_radius_in_the_bulk_A": 2.3, "repeat_in_coincidence_cells": 2, "found_by": "A search of 2,272 trials on interatomic potentials, ranked by the learned PET-MAD, varied the grains' slide, the boundary's number of atoms and its repeat, at the crystal's composition. r²SCAN relaxed the lowest candidates, and this is the lowest of those that ended soundly, or the simplest that ties with it."}, "in_the_perfect_crystal": [{"form": "off its site, with one Co site left empty 2.6 Å away", "r²SCAN": {"site_without_the_guest": {"neighbours": "8 Si at a mean 2.30 Å", "Voronoi_volume_A3": 10.6}, "guest_off_that_site_A": 2.56, "guest_to_neighbours_A": {"Si": [2.42, 2.42, 2.42, 2.42, 2.52, 2.52, 2.52, 2.52], "Co": [2.68, 2.68, 2.68, 2.68, 2.69]}, "guest_Voronoi_volume_A3": 11.5, "largest_move_of_the_host_A": 0.19, "guest_Bader_charge_e": 0.12, "guest_Hirshfeld_moment_muB": 0.0}, "PBEsol": {"guest_Hirshfeld_moment_muB": 0.0}, "RPBE": {"guest_Hirshfeld_moment_muB": 0.0}}], "at_the_boundary": [{"form": "in place of Co, on the plane (the roomiest site)", "such_places_per_nm2": 2.13, "r²SCAN": {"site_without_the_guest": {"neighbours": "9 Si at a mean 2.48 Å and 1 Co at a mean 2.73 Å", "Voronoi_volume_A3": 12.2}, "guest_to_neighbours_A": {"Si": [2.48, 2.52, 2.54, 2.54, 2.55, 2.57, 2.63, 2.64, 2.67], "Co": [2.77]}, "guest_Voronoi_volume_A3": 13.8, "largest_move_of_the_host_A": 0.16, "guest_Bader_charge_e": 0.1, "guest_Hirshfeld_moment_muB": 0.0, "segregation_energy_eV": -1.88}, "PBEsol": {"guest_Hirshfeld_moment_muB": 0.0}, "RPBE": {"guest_Hirshfeld_moment_muB": 0.0}}, {"form": "in place of Co, on the plane", "such_places_per_nm2": 2.13, "r²SCAN": {"site_without_the_guest": {"neighbours": "9 Si at a mean 2.47 Å and 1 Co at a mean 2.73 Å", "Voronoi_volume_A3": 12.2}, "guest_to_neighbours_A": {"Si": [2.48, 2.53, 2.54, 2.55, 2.56, 2.58, 2.59, 2.65, 2.66], "Co": [2.73]}, "guest_Voronoi_volume_A3": 13.7, "largest_move_of_the_host_A": 0.16, "guest_Bader_charge_e": 0.11, "guest_Hirshfeld_moment_muB": 0.0, "segregation_energy_eV": -1.84}}, {"form": "off its site, 1.0 Å from the plane, with one Co site left empty 2.4 Å away", "such_places_per_nm2": 2.13, "r²SCAN": {"site_without_the_guest": {"neighbours": "7 Si at a mean 2.35 Å and 5 Co at a mean 2.65 Å", "Voronoi_volume_A3": 10.9}, "guest_off_that_site_A": 2.35, "guest_to_neighbours_A": {"Si": [2.43, 2.45, 2.46, 2.49, 2.5, 2.52, 2.58, 2.88], "Co": [2.71, 2.72, 2.74, 2.89, 2.93]}, "guest_Voronoi_volume_A3": 12.9, "largest_move_of_the_host_A": 0.4, "guest_Bader_charge_e": 0.15, "guest_Hirshfeld_moment_muB": 0.0, "segregation_energy_eV": -1.55}}, {"form": "off its site, 1.1 Å from the plane, with one Co site left empty 2.6 Å away", "such_places_per_nm2": 2.13, "r²SCAN": {"site_without_the_guest": {"neighbours": "8 Si at a mean 2.31 Å", "Voronoi_volume_A3": 10.8}, "guest_off_that_site_A": 2.6, "guest_to_neighbours_A": {"Si": [2.37, 2.42, 2.43, 2.49, 2.49, 2.5, 2.57, 2.85], "Co": [2.7, 2.74, 3.0, 3.05]}, "guest_Voronoi_volume_A3": 13.1, "largest_move_of_the_host_A": 0.31, "guest_Bader_charge_e": 0.05, "guest_Hirshfeld_moment_muB": 0.0, "segregation_energy_eV": -0.13}}, {"form": "off its site, 1.1 Å from the plane, with one Co site (the tightest) left empty 2.6 Å away", "such_places_per_nm2": 2.13, "r²SCAN": {"site_without_the_guest": {"neighbours": "8 Si at a mean 2.30 Å and 1 Co at a mean 2.62 Å", "Voronoi_volume_A3": 10.3}, "guest_off_that_site_A": 2.6, "guest_to_neighbours_A": {"Si": [2.45, 2.47, 2.48, 2.5, 2.51, 2.53, 2.57, 2.95], "Co": [2.77, 2.8, 2.88, 2.89]}, "guest_Voronoi_volume_A3": 13.5, "largest_move_of_the_host_A": 0.38, "guest_Bader_charge_e": 0.08, "guest_Hirshfeld_moment_muB": 0.0, "segregation_energy_eV": -0.1}}, {"form": "off its site, 1.1 Å from the plane, with one Co site left empty 2.6 Å away", "such_places_per_nm2": 2.13, "r²SCAN": {"site_without_the_guest": {"neighbours": "8 Si at a mean 2.29 Å", "Voronoi_volume_A3": 10.4}, "guest_off_that_site_A": 2.62, "guest_to_neighbours_A": {"Si": [2.43, 2.43, 2.45, 2.48, 2.5, 2.52, 2.55, 2.77], "Co": [2.73, 2.77, 2.99, 3.0]}, "guest_Voronoi_volume_A3": 13.2, "largest_move_of_the_host_A": 0.31, "guest_Bader_charge_e": 0.08, "guest_Hirshfeld_moment_muB": 0.0, "segregation_energy_eV": -0.03}}], "lowest_form": {"segregation_energy_eV": {"r²SCAN": -1.88, "PBEsol": -1.72, "RPBE": -1.65}, "agreement": "The methods agree on the sign. In r²SCAN, PBEsol and RPBE the boundary binds the guest. They span 0.23 eV, or 12% of the largest."}, "cohesion": {"method": "The cell is parted at the weakest cut that was found for the clean boundary (others may be as weak) by 13 Å of vacuum, with a dipole correction, and relaxed. The change in the work of separation is the guest's energy on the faces less that in its lowest form at the boundary (Rice and Wang's measure), so a positive one strengthens it and a negative one embrittles it. This is ideal brittle parting, with no plasticity, and it matters only as far as the guest gathers there. r²SCAN relaxed 6 of the potential's forms on the faces.", "lab_check": "Too few measurements could be compared to pass or fail our changes to cohesion in conducting compounds. r²SCAN had the right sign for 0 of 2 guests that mechanical tests find to strengthen NiAl's boundaries, or for 2 of 2 with the guest left where the cut finds it. No other compound was checked.", "doubts": ["Some of these results are doubtful; see the notes after them."], "with_the_guest_in_its_lowest_form_on_or_just_under_either_face": {"form": "0.9 Å beneath the outermost plane of a face that ends in Co and Si, though open to the vacuum, with one Co site left empty 2.7 Å away", "r²SCAN": {"site_without_the_guest": {"neighbours": "5 Si at a mean 2.28 Å"}, "guest_off_that_site_A": 2.67, "guest_to_neighbours_A": {"Si": [2.42, 2.44, 2.45, 2.48, 2.48, 2.51], "Co": [2.6, 2.69, 2.7]}, "largest_move_of_the_host_A": 0.62, "guest_Bader_charge_e": 0.34, "guest_Hirshfeld_moment_muB": 0.0, "change_in_work_function_eV": -0.18, "segregation_energy_eV": -2.11}, "PBEsol": {"guest_Hirshfeld_moment_muB": 0.0}, "RPBE": {"guest_Hirshfeld_moment_muB": 0.0}, "change_in_work_of_separation_eV_per_guest": {"r²SCAN": -0.23, "PBEsol": -0.25, "RPBE": -0.17}, "at_this_coverage": {"r²SCAN": {"J_m2": -0.04, "percent_of_the_clean_work": -1.2}}, "agreement": "The methods agree on the sign. In r²SCAN, PBEsol and RPBE it lowers the work of separation of the boundary. They span 0.08 eV, or 32% of the largest."}, "with_the_guest_left_where_that_cut_finds_it": {"form": "in place of Co, in the outermost plane of a face", "r²SCAN": {"site_without_the_guest": {"neighbours": "5 Si at a mean 2.28 Å"}, "guest_off_that_site_A": 0.34, "guest_to_neighbours_A": {"Si": [2.37, 2.39, 2.44, 2.5, 2.55], "Co": [3.18, 3.95]}, "largest_move_of_the_host_A": 0.17, "guest_Bader_charge_e": -0.12, "guest_Hirshfeld_moment_muB": 0.13, "change_in_work_function_eV": -0.31, "segregation_energy_eV": -1.2}, "PBEsol": {"guest_Hirshfeld_moment_muB": 0.0}, "RPBE": {"guest_Hirshfeld_moment_muB": 0.0}, "change_in_work_of_separation_eV_per_guest": {"r²SCAN": 0.68, "PBEsol": 0.68, "RPBE": 0.7}, "at_this_coverage": {"r²SCAN": {"J_m2": 0.12, "percent_of_the_clean_work": 3.6}}, "agreement": "The methods agree on the sign. In r²SCAN, PBEsol and RPBE it raises the work of this parting, which isn't the easiest. They span 0.02 eV, or 3% of the largest."}, "notes_on_the_results": {"doubts": ["Relaxed again without the guest, the host of the form that the cut leaves ends in another form, 0.08 eV below the clean parted cell in r²SCAN. The guest's energies there count from that host. If it takes that form only once the guest has gone, they're too high by as much.", "In r²SCAN, on the faces, the cell without the guest is magnetic, which may be an artefact.", "So its faces are metastable, and the value of a guest that disturbs them is unsure by up to about 0.6 eV."]}}, "structure": {"about": "The lowest form at the boundary, relaxed in r²SCAN, in Å, from the guest outwards. The boundary is normal to z.", "cell": [[9.397, 6.233, 0.0], [-5.638, 6.233, 0.0], [0.0, 0.0, 24.167]], "atoms": "W 0.00 0.00 0.00; Si -0.02 -2.48 0.11; Si 1.80 0.74 -1.61; Si 1.81 0.58 1.68; Si -1.94 0.63 -1.52; Si -0.06 2.26 1.19; Si -1.96 0.52 1.58; Si -0.05 2.40 -1.08; Si -0.14 -1.01 -2.44; Si -0.07 -1.15 2.40; Co 1.82 -1.63 -1.30; Co 3.60 0.03 0.05; Co -0.03 -3.31 -2.06; Co -3.91 0.03 0.05; Co 1.82 -0.41 -3.55; Co 1.83 2.91 2.15; Co -1.97 2.87 2.12; Co -0.05 -3.47 2.16; Co 1.82 -0.53 3.62; Co -1.97 -0.40 -3.57; Co -1.96 2.97 -2.05; Co 1.85 3.04 -2.05; Co -1.96 -0.55 3.59; Si 3.60 -2.34 0.09; Si 1.88 3.91 0.10; Si 3.67 2.16 1.20; Si 3.68 2.22 -1.07; Si -1.93 -3.90 -1.07; Si 3.68 -1.08 2.37; Si -3.81 2.20 -1.08; Si -3.75 -0.99 -2.35; Si 3.76 -0.98 -2.34; Si -3.83 2.13 1.21; Si -3.94 -2.35 0.10; Si -3.81 -1.13 2.37; Si -1.93 -4.07 1.18; Si -1.95 -2.69 -3.28; Si 1.82 -2.73 -3.37; Si 1.80 -2.80 3.38; Si -0.06 0.16 -4.78; Si -1.95 -2.83 3.35; Si -0.08 3.43 3.37; Si -0.08 0.03 4.81; Si 1.81 1.85 -4.07; Si 1.81 1.73 4.13; Si -0.07 3.56 -3.30; Si -1.94 1.71 4.12; Si -1.95 1.85 -4.08; Co -3.84 -3.29 -2.00; Co -3.83 -3.44 2.09; Si 5.56 0.47 1.44; Si 5.56 0.57 -1.40; Co -0.06 2.42 -5.27; Co -0.07 2.28 5.33; Si -5.71 0.48 1.55; Si -5.71 0.69 -1.52; Si 1.81 5.18 2.35; Si -0.06 -4.41 -4.10; Co -5.69 -1.58 -1.25; Si 3.69 0.15 -4.79; Si 1.74 5.30 -2.34; Si 3.72 3.42 3.37; Si 1.82 -1.53 -5.61; Si 3.71 0.02 4.84; Si 3.71 3.51 -3.35; Si -1.95 -1.53 -5.61; Si -3.84 0.15 -4.80; Si -0.06 -4.54 4.16; Si 1.82 -1.67 5.66; Si -3.83 0.00 4.85; Si -1.95 -1.67 5.65; Co -1.89 -6.17 -0.01; Co 5.57 -0.38 -3.51; Co 5.57 -0.52 3.52; Co -5.70 -0.42 -3.52; Co -5.69 -0.55 3.56; Co -1.95 -3.82 -5.26; Co -0.07 -0.95 -6.77; Co 3.70 2.27 5.34; Co 3.70 2.39 -5.29; Co -0.07 -1.08 6.81; Co -1.95 -3.96 5.33; Co -3.82 2.26 5.34; Co -3.83 2.39 -5.31; Si 5.57 1.85 -4.06; Si 5.57 1.72 4.13; Si -0.07 -3.26 -6.48; Si -0.07 4.59 5.62; Si -0.07 4.72 -5.58; Si 1.81 2.84 6.51; Si -0.07 -3.39 6.51; Si 1.81 2.98 -6.47; Si -1.94 2.84 6.52; Si -1.94 2.97 -6.48; Si -0.07 1.31 -7.28; Si -0.06 1.16 7.32; Co 3.70 -0.96 -6.78; Co -3.83 -0.96 -6.79; Co 3.70 -1.10 6.85; Co -3.83 -1.10 6.86; Si -1.94 -6.08 -4.77; Si -5.71 -1.53 -5.60; Si -5.70 -1.66 5.64; Si 1.81 -0.39 -7.98; Si -3.82 -3.27 -6.48; Si -1.94 -0.39 -7.97; Si 1.81 -0.53 8.03; Si 3.68 1.16 7.32; Si -1.94 -0.53 8.03; Si 3.70 1.29 -7.30; Si -3.82 -3.40 6.52; Si -3.82 1.29 -7.31; Si -3.83 1.15 7.33; Co 1.81 5.15 6.80; Co 1.81 5.29 -6.76; Si 7.45 0.02 4.80; Co 1.81 1.86 -8.54; Co 1.81 1.72 8.58; Co -1.94 1.71 8.58; Si -0.08 -2.10 -8.73; Co -1.94 1.85 -8.57; Si -1.95 -4.93 -7.28; Si -0.07 -2.20 8.75; Si -1.94 -5.07 7.33; Co -0.07 -4.37 -8.54; Co -0.07 -4.51 8.58; Si 3.70 -2.10 -8.75; Si 5.58 -0.39 -7.97; Si -3.82 -2.10 -8.75; Si 5.58 -0.53 8.03; Si 1.81 4.04 8.75; Si -5.71 -0.39 -7.98; Si 3.70 -2.24 8.82; Si 1.80 4.14 -8.73; Si -3.82 -2.24 8.82; Si -5.71 -0.53 8.03; Si -0.07 2.45 -9.73; Si -0.14 2.29 9.77; Co 1.80 -1.54 -9.97; Co -1.94 -1.48 -9.99; Co 1.78 -1.68 10.07; Co 5.57 1.71 8.58; Co 5.58 1.85 -8.57; Co -1.92 -1.63 10.08; Si -1.95 -3.79 -9.74; Si 3.70 2.41 -9.73; Si -3.75 2.27 9.76; Si 3.76 2.27 9.76; Si 1.82 0.80 -10.53; Si -2.03 -3.94 9.77; Si -3.82 2.41 -9.73; Si 1.84 0.60 10.56; Si -1.96 0.85 -10.64; Si -1.96 0.74 10.68; Si -0.05 -0.80 -10.88; Si -0.07 -0.90 11.02; Co -0.06 4.76 -9.99; Co -0.04 4.61 10.08; Co -0.07 -3.36 10.84; Co 1.81 2.87 10.84; Si 3.68 -0.87 -10.91; Co -5.71 -1.54 -9.97; Si -3.84 -0.87 -10.91; Si 3.69 -1.06 11.02; Co -5.73 -1.68 10.07; Si -3.83 -1.06 11.02; Si -5.69 0.80 -10.53; Si -5.68 0.60 10.56; Si 5.56 0.85 -10.64; Si 5.56 0.74 10.68; Co -0.01 1.30 -12.04; Si 1.83 5.43 -10.88; Si 1.69 -2.59 -11.98; Si 1.81 5.34 11.02; Si -1.82 -2.56 -11.98; Si 0.06 3.67 -11.98; Co 3.62 1.24 12.08; Co -3.90 1.24 12.08; Si 3.57 3.64 -11.98; Co -1.89 -4.93 -12.04"}, "run_times": ["relaxations with the learned potential PET-MAD, which propose the guest's sites, 3 runs (96 to 180 atoms): 124 to 709 s each on 16 vCPUs (AMD EPYC, Intel Xeon).", "r²SCAN relaxation, 16 runs (96 to 180 atoms): 70 to 503 s each on 8 vCPUs (AMD EPYC, Intel Xeon).", "r²SCAN single point, with a search for lower electronic states, in the DFT code, 2 runs (96 atoms): 477 to 877 s each on 8 vCPUs (AMD EPYC, Intel Xeon).", "PBEsol stresses of the perfect crystal, for its lattice, in the DFT code (3 atoms): 6 s on 16 vCPUs (AMD EPYC).", "PBEsol single point, with a search for lower electronic states, in the DFT code, 2 runs (96 atoms): 176 to 286 s each on 8 vCPUs (AMD EPYC, Intel Xeon).", "RPBE stresses of the perfect crystal, for its lattice, in the DFT code (3 atoms): 6 s on 16 vCPUs (AMD EPYC).", "RPBE single point, with a search for lower electronic states, in the DFT code, 2 runs (96 atoms): 163 to 180 s each on 8 vCPUs (AMD EPYC).", "r²SCAN single point, with a search for lower electronic states, in the DFT code, 9 runs (180 atoms): 53 to 204 s each on one H200.", "r²SCAN single point, with a search for lower electronic states, in the DFT code, 7 runs (180 atoms): 57 to 95 s each on one H100.", "PBEsol single point, with a search for lower electronic states, in the DFT code, 2 runs (180 atoms): 30 to 36 s each on one H100.", "PBEsol single point, with a search for lower electronic states, in the DFT code, 4 runs (180 atoms): 21 to 38 s each on one H200.", "RPBE single point, with a search for lower electronic states, in the DFT code, 4 runs (180 atoms): 23 to 45 s each on one H200.", "r²SCAN relaxation, 9 runs (180 atoms): 21 to 49 s each on one H100.", "r²SCAN relaxation, 6 runs (180 atoms): 16 to 63 s each on one H200.", "r²SCAN relaxation (180 atoms): 889 s on 16 vCPUs (AMD EPYC).", "RPBE single point, with a search for lower electronic states, in the DFT code, 2 runs (180 atoms): 39 to 41 s each on one H100."]}